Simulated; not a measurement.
{"formula": "Pd5Cu5Ag2", "space_group": "P-1", "property": "Bader charges", "method": {"name": "r²SCAN, with Bader's analysis of the density", "program": "our DFT code", "known_error": "In our tests on over 100 crystals, our DFT code's and VASP's mean charges of an element differed by 0.01 e in the median, and by about 0.3 e at most, in perchlorates, where our DFT code's match a calculation with all the electrons."}, "notes": ["Sites are numbered by element in the order of the structure's list, and are given only where an element's atoms differ by 0.05 e or more.", "A Bader charge is not an oxidation state: in a salt it's usually smaller, and in an alloy it also counts how the atoms share the space.", "Our own script averages the atoms' charges, and gives any maximum of the density on a bond between two like atoms of a non-metal or metalloid to those atoms.", "Electrons between the atoms, as in an electride, count as an atom's unless the density has a maximum there."], "values": {"mean_charges_e": {"Pd": -0.23, "Cu": 0.21, "Ag": 0.04}, "charges_of_unlike_sites_e": {"Pd1": -0.28, "Pd2": -0.24, "Pd3": -0.19}, "mean_basin_volumes_Å3": {"Pd": 15.8, "Cu": 11.7, "Ag": 15.1}}, "structure": {"cell": {"a": 4.6, "b": 4.724, "c": 8.926, "alpha": 80.72, "beta": 87.75, "gamma": 61.17}, "sites": [["Pd", "1a", 0, 0, 0], ["Pd", "2i", 0.0018, 0.7296, 0.7533], ["Pd", "2i", 0.3355, 0.8228, 0.4994], ["Cu", "1g", 0, 0.5, 0.5], ["Cu", "2i", 0.3292, 0.349, 0.0018], ["Cu", "2i", 0.3362, 0.5871, 0.2466], ["Ag", "2i", 0.3345, 0.0791, 0.7542]], "relaxed_in": "r²SCAN", "starting_structure": "a calculated one from the Alexandria database"}, "ground_state": {"method": "r²SCAN", "program": "our DFT code", "energy_above_hull_meV_per_atom": 62, "magnetic_order": "none"}, "run_times": {"this_property": ["Our DFT code, r²SCAN single point with Bader charges (12 atoms, 594 k-points): 81 s on 16 vCPUs (Intel Xeon)."]}}